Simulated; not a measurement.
{"material": "amorphous SiO₂/largely crystalline HfO₂ with an oxide layer of 75% Pm and 25% W", "family": "dipole layers between amorphous silica and largely crystalline hafnia", "design": {"dopant": "W", "codopant": "Pm", "share": 75}, "added_cations_1e14_per_cm2": {"Pm": 5.44, "W": 1.81}, "method": "Learned potentials made this structure. NEP89 quenched the two films, and PET-MAD relaxed them, and then, with every mass set to 25 u, melted the middle of the stack at 5000 K, held it at 3200 K for 4.5 ps, cooled it to 1400 K in 9 ps and then to 100 K, and relaxed it. r²SCAN in our DFT code at 500 eV (PAW, Γ point, dipole correction) then relaxed it for up to 12 steps, towards 0.12 eV/Å. Atoms tagged 0 stayed where the potentials put them, and those tagged 2 moved as one body. The undoped stacks' and crystalline oxides' values were calculated beforehand in our DFT code, with the same PAW files. A threshold shift is the vacuum step of a blank, which is the same stack with a layer of HfO₂, less this stack's. The learned potential is poor for open 4f shells, so it melted La in place of Pm, and only the DFT relaxation tells the two apart. There Pm is trivalent, with its 4f electrons held in the core, so their levels are left out of the gap.", "check_against_measurements": "This method missed its check: for six elements, differences between mean shifts were 0.32 V off, where 0.25 was allowed and predicting no change gives 0.44. That supports a large change's direction, and not its size. The other quantities are unchecked. No measured shift was compared for Pm. No measured shift was compared for W.", "limits": "There is no silicon channel, gate metal or fixed charge, and the layer was put at the interface by hand. The potentials have no explicit long-range electrostatics. PET-MAD's energies favour large dipoles more than r²SCAN's do, so it probably exaggerates differences between layers. The slab's free faces can set its gap. The melt's height is fixed by an assumed volume for each oxide, which the added thickness mostly repeats.", "note": "This is one small glass. Its step scatters from glass to glass by 0.6 to 1.2 V, depending on the layer, so only the mean of many is a prediction. A state's shares are as our DFT code divides it among the atoms, and another division would give other shares.", "caution": "Some of these results are doubtful; see the notes after them.", "zero_of_the_shifts": "The blank only adds HfO₂ to HfO₂, which should shift nothing, yet its vacuum step lies 0.26 ± 0.05 V from that of the stack with no layer, for an unknown cause. So the zero of these shifts is unsure by about that much, and those from the blank were mostly more negative than the measured ones.", "threshold_shift_of_all_cells_V": {"mean": -0.418, "standard_error": 0.075, "cells": 128, "mean_from_the_stack_with_no_layer": -0.153}, "r2SCAN": {"vacuum_step_hafnia_less_silica_eV": -1.263, "slab_gap_eV": 2.915, "highest_filled_state_shares": {"Si": 0.0, "O": 0.95, "Hf": 0.04, "Pm": 0.01, "W": 0.0}, "lowest_empty_state_shares": {"Si": 0.0, "O": 0.37, "Hf": 0.04, "Pm": 0.01, "W": 0.58}, "threshold_shift_V": -0.758, "largest_force_left_eV_per_angstrom": 0.437, "dopants": {"Pm": {"effective_coordination_number": 5.63, "oxygen_bond_angstrom": 2.376, "share_of_its_oxygens_on_Si": 0.26, "share_of_its_oxygens_on_Hf": 0.63}, "W": {"effective_coordination_number": 5.23, "oxygen_bond_angstrom": 1.881, "share_of_its_oxygens_on_Si": 0.1, "share_of_its_oxygens_on_Hf": 0.6}}, "Si_O_Si_bridges": 44, "oxygens_on_one_Si": 8, "O_O_bonds": 0}, "structure_from_the_learned_potentials": {"cell_angstrom": [10.5, 10.5, 30.0], "elements": "Si O O Si O O Si O O O O O O O O O O O Si Si O Si O O O O Si Si O O Si O O Si Si O Si O Si Si O O O O Si Si O O O O O O O Si Si O O O Si Si Si O O Si O O O Si O O O Si O Hf Hf O Hf O O O Hf O O Hf O O O O O O Hf Hf Hf O O O O Hf O Hf Hf O O Hf Hf O O Hf O Hf Hf O Hf O Hf O Hf O O O O O Hf O O Hf O O O Hf O O O O O O O O O O O Hf O Hf O O O O O O Pm O O Pm W Pm O O O Pm O Pm Pm O O W O", "tags": "11011001011100100110111101100100010001010000011110010010001101101000101011122212211221222112121122221112122112222112111122112212112121122122111211111111111111111111111", "positions_angstrom": [[5.358, 9.6, 11.103], [3.584, 6.867, 9.766], [6.627, 9.704, 5.537], [9.784, 1.049, 11.03], [9.651, 6.298, 14.968], [6.718, 4.893, 7.731], [4.509, 2.993, 8.444], [5.886, 2.912, 9.276], [7.6, 8.615, 7.829], [2.062, 2.577, 13.497], [7.585, 6.23, 12.478], [6.771, 6.944, 9.883], [5.556, 5.339, 5.394], [1.045, 4.351, 6.054], [4.172, 9.988, 10.075], [8.348, 3.036, 8.394], [1.243, 9.675, 5.668], [7.494, 4.594, 10.376], [1.191, 6.342, 11.31], [0.204, 8.68, 6.444], [4.717, 8.248, 11.829], [7.218, 1.009, 12.648], [2.747, 0.227, 12.387], [0.946, 7.679, 10.378], [4.457, 6.346, 7.513], [8.077, 0.375, 13.894], [4.092, 6.801, 11.293], [7.862, 9.688, 6.614], [9.864, 2.401, 6.357], [0.994, 4.902, 10.504], [4.021, 10.445, 8.553], [7.293, 3.114, 5.946], [2.915, 6.08, 5.42], [0.874, 3.318, 10.026], [3.371, 5.82, 8.576], [4.822, 3.277, 6.864], [7.117, 3.914, 8.974], [9.011, 8.207, 9.943], [1.555, 5.878, 6.31], [6.829, 5.873, 11.132], [3.652, 4.265, 8.993], [3.831, 10.454, 5.433], [1.917, 5.953, 7.891], [3.85, 1.557, 8.643], [6.113, 4.17, 6.392], [1.849, 1.508, 12.254], [6.66, 9.432, 10.18], [0.213, 6.376, 12.586], [5.849, 0.102, 12.3], [1.891, 1.73, 6.286], [5.171, 9.845, 7.572], [1.947, 2.409, 10.888], [8.015, 0.734, 7.102], [0.844, 2.901, 6.79], [0.119, 7.166, 14.017], [9.223, 9.119, 5.936], [2.683, 10.059, 7.718], [0.941, 3.118, 8.404], [10.483, 8.778, 9.637], [7.498, 8.294, 9.406], [2.395, 0.167, 6.231], [2.68, 6.486, 12.032], [7.198, 7.448, 17.137], [8.362, 2.306, 6.923], [10.481, 10.325, 10.211], [4.749, 7.971, 5.514], [0.517, 7.113, 6.052], [4.431, 6.442, 5.899], [5.221, 5.673, 11.484], [0.293, 8.938, 8.051], [9.992, 2.552, 10.458], [5.069, 9.499, 5.973], [7.37, 7.616, 20.168], [8.916, 1.898, 20.012], [6.874, 1.144, 17.477], [3.636, 9.069, 22.787], [4.754, 7.321, 23.076], [6.118, 0.318, 24.548], [1.944, 1.905, 16.925], [3.635, 5.574, 22.788], [4.751, 0.32, 23.073], [10.475, 6.283, 18.279], [8.564, 5.451, 19.673], [7.417, 9.063, 24.177], [3.636, 2.072, 22.786], [2.225, 5.408, 19.848], [8.886, 5.567, 22.788], [6.163, 2.064, 22.59], [8.561, 0.314, 24.599], [5.523, 5.537, 19.004], [8.582, 7.231, 18.6], [2.168, 9.068, 24.181], [0.255, 5.511, 20.139], [3.312, 3.822, 24.6], [5.089, 3.957, 21.053], [1.536, 7.624, 14.679], [8.561, 3.812, 24.597], [4.751, 3.823, 23.074], [8.566, 7.316, 24.605], [7.414, 2.063, 24.174], [5.493, 2.137, 20.351], [5.319, 2.067, 18.3], [6.976, 2.685, 16.245], [2.166, 2.07, 24.176], [9.998, 0.008, 14.376], [0.87, 3.82, 24.55], [8.888, 9.063, 22.787], [0.597, 9.116, 20.301], [2.177, 8.171, 19.373], [10.005, 7.315, 23.079], [10.001, 3.815, 23.074], [0.917, 9.059, 22.596], [7.416, 5.564, 24.177], [9.925, 0.416, 20.945], [6.071, 9.086, 20.472], [3.318, 7.322, 24.607], [1.591, 2.072, 20.583], [4.896, 8.795, 18.898], [8.238, 0.824, 11.356], [4.863, 7.377, 21.002], [6.164, 9.062, 22.592], [6.124, 7.316, 24.55], [5.208, 8.23, 16.869], [1.957, 0.174, 20.41], [6.12, 3.818, 24.548], [2.166, 5.571, 24.18], [8.858, 1.434, 18.004], [0.913, 2.064, 22.592], [7.355, 3.216, 20.204], [6.716, 5.261, 20.522], [6.164, 5.566, 22.592], [1.121, 10.226, 17.835], [0.914, 5.564, 22.594], [10.275, 3.559, 20.864], [9.733, 8.82, 18.869], [3.312, 0.322, 24.598], [8.885, 2.063, 22.784], [4.07, 1.063, 15.079], [0.874, 7.315, 24.555], [0.87, 0.32, 24.549], [4.865, 0.272, 20.952], [3.691, 6.692, 19.453], [10.349, 7.293, 20.975], [10.002, 0.314, 23.074], [7.146, 0.606, 19.725], [9.668, 10.17, 16.318], [6.034, 10.092, 16.773], [1.46, 0.367, 14.879], [3.353, 2.338, 19.89], [5.26, 8.001, 14.893], [3.395, 0.182, 18.468], [6.736, 5.212, 15.273], [3.352, 9.179, 16.561], [5.353, 4.405, 16.85], [0.095, 1.116, 17.177], [8.164, 3.691, 14.524], [9.822, 8.615, 13.776], [0.182, 1.066, 12.462], [0.37, 2.052, 18.924], [1.393, 7.814, 17.08], [3.801, 6.676, 17.428], [7.471, 7.319, 14.508], [3.354, 9.266, 14.145], [3.417, 3.639, 15.608], [6.967, 2.54, 12.998], [2.669, 2.074, 15.2], [10.14, 2.084, 15.659]]}, "structure_after_r2SCAN": {"cell_angstrom": [10.5, 10.5, 30.0], "elements": "Si O O Si O O Si O O O O O O O O O O O Si Si O Si O O O O Si Si O O Si O O Si Si O Si O Si Si O O O O Si Si O O O O O O O Si Si O O O Si Si Si O O Si O O O Si O O O Si O Hf Hf O Hf O O O Hf O O Hf O O O O O O Hf Hf Hf O O O O Hf O Hf Hf O O Hf Hf O O Hf O Hf Hf O Hf O Hf O Hf O O O O O Hf O O Hf O O O Hf O O O O O O O O O O O Hf O Hf O O O O O O Pm O O Pm W Pm O O O Pm O Pm Pm O O W O", "tags": "11011001011100100110111101100100010001010000011110010010001101101000101011122212211221222112121122221112122112222112111122112212112121122122111211111111111111111111111", "positions_angstrom": [[5.302, 9.556, 11.087], [3.547, 6.862, 9.773], [6.627, 9.704, 5.537], [9.771, 1.053, 10.957], [9.398, 6.668, 15.006], [6.718, 4.893, 7.731], [4.509, 2.993, 8.444], [5.889, 2.907, 9.267], [7.6, 8.615, 7.829], [2.082, 2.429, 13.521], [7.476, 6.375, 12.431], [6.721, 6.917, 9.818], [5.556, 5.339, 5.394], [1.045, 4.351, 6.054], [4.129, 9.946, 10.054], [8.348, 3.036, 8.394], [1.243, 9.675, 5.668], [7.474, 4.608, 10.376], [1.119, 6.321, 11.321], [0.204, 8.68, 6.444], [4.645, 8.231, 11.836], [7.132, 1.046, 12.474], [2.693, 0.107, 12.292], [0.903, 7.665, 10.388], [4.457, 6.346, 7.513], [7.996, 0.617, 13.82], [4.031, 6.781, 11.306], [7.862, 9.688, 6.614], [9.864, 2.401, 6.357], [0.997, 4.886, 10.5], [4.021, 10.445, 8.553], [7.293, 3.114, 5.946], [2.915, 6.08, 5.42], [0.885, 3.306, 10.025], [3.371, 5.82, 8.576], [4.822, 3.277, 6.864], [7.117, 3.914, 8.974], [8.979, 8.209, 9.939], [1.555, 5.878, 6.31], [6.774, 5.89, 11.104], [3.652, 4.265, 8.993], [3.831, 10.454, 5.433], [1.917, 5.953, 7.891], [3.85, 1.557, 8.643], [6.113, 4.17, 6.392], [1.849, 1.431, 12.22], [6.61, 9.39, 10.171], [0.089, 6.308, 12.558], [5.809, 0.099, 12.224], [1.891, 1.73, 6.286], [5.171, 9.845, 7.572], [1.948, 2.39, 10.888], [8.015, 0.734, 7.102], [0.844, 2.901, 6.79], [-0.153, 7.29, 13.851], [9.223, 9.119, 5.936], [2.683, 10.059, 7.718], [0.941, 3.118, 8.404], [10.455, 8.765, 9.631], [7.467, 8.271, 9.398], [2.395, 0.167, 6.231], [2.609, 6.5, 12.051], [6.665, 6.997, 17.041], [8.362, 2.306, 6.923], [10.467, 10.327, 10.153], [4.749, 7.971, 5.514], [0.517, 7.113, 6.052], [4.431, 6.442, 5.899], [5.164, 5.652, 11.458], [0.293, 8.938, 8.051], [9.982, 2.562, 10.421], [5.069, 9.499, 5.973], [6.755, 7.148, 20.06], [8.43, 1.632, 19.88], [6.407, 0.641, 17.467], [3.045, 8.77, 22.618], [4.162, 7.021, 22.907], [5.527, 0.018, 24.379], [1.599, 1.308, 16.904], [3.043, 5.275, 22.618], [4.16, 0.02, 22.904], [10.007, 6.145, 18.151], [8.064, 5.101, 19.472], [6.826, 8.764, 24.008], [3.045, 1.772, 22.616], [1.652, 4.97, 19.712], [8.295, 5.267, 22.619], [5.571, 1.764, 22.421], [7.97, 0.014, 24.429], [4.968, 5.165, 18.801], [8.07, 6.93, 18.477], [1.577, 8.768, 24.011], [-0.313, 5.236, 19.976], [2.721, 3.522, 24.431], [4.541, 3.659, 20.886], [1.277, 7.697, 14.546], [7.97, 3.513, 24.428], [4.159, 3.523, 22.904], [7.974, 7.016, 24.435], [6.822, 1.764, 24.005], [4.942, 1.821, 20.193], [4.746, 1.49, 18.162], [6.559, 2.267, 16.319], [1.574, 1.771, 24.006], [9.861, -0.037, 14.174], [0.278, 3.521, 24.38], [8.296, 8.764, 22.618], [0.02, 8.862, 20.083], [1.692, 7.855, 19.284], [9.414, 7.016, 22.91], [9.41, 3.516, 22.905], [0.325, 8.759, 22.427], [6.825, 5.265, 24.008], [9.344, 0.12, 20.794], [5.624, 8.792, 20.327], [2.726, 7.023, 24.437], [1.113, 1.833, 20.482], [4.541, 8.668, 18.712], [8.219, 0.813, 11.258], [4.252, 7.09, 20.808], [5.573, 8.762, 22.423], [5.533, 7.016, 24.381], [4.719, 7.951, 16.743], [1.391, -0.075, 20.412], [5.528, 3.519, 24.379], [1.574, 5.271, 24.01], [8.439, 0.972, 17.887], [0.321, 1.764, 22.423], [6.791, 2.892, 19.94], [6.169, 4.982, 20.336], [5.572, 5.266, 22.422], [0.584, 9.805, 18.043], [0.322, 5.265, 22.425], [9.693, 3.267, 20.722], [8.945, 8.638, 18.846], [2.72, 0.022, 24.429], [8.294, 1.763, 22.615], [3.915, 0.784, 15.023], [0.283, 7.015, 24.386], [0.279, 0.02, 24.38], [4.31, -0.062, 20.785], [3.075, 6.288, 19.329], [9.773, 7.022, 20.794], [9.41, 0.015, 22.905], [6.652, 0.244, 19.637], [9.631, 9.799, 16.083], [5.921, 9.611, 16.475], [1.334, 0.203, 14.617], [2.861, 1.999, 19.738], [4.834, 7.648, 14.787], [2.868, -0.206, 18.58], [6.505, 4.751, 15.227], [2.965, 9.028, 16.469], [5.072, 3.981, 16.788], [-0.278, 0.749, 17.164], [7.828, 3.048, 14.679], [9.698, 8.715, 13.33], [0.153, 1.068, 12.387], [-0.094, 1.801, 18.829], [1.031, 7.596, 16.895], [3.168, 6.488, 17.329], [7.044, 6.827, 14.595], [3.084, 9.075, 14.049], [3.093, 3.286, 15.878], [6.804, 2.566, 12.788], [2.478, 1.722, 15.224], [9.844, 1.788, 15.65]]}, "notes_on_the_results": {"known_limit": "Where our DFT code holds a lanthanide's 4f shell in the core, it uses pslibrary's PAW files with an added f projector. That projector was set by agreement with VASP, so a repeat in VASP isn't wholly independent. "}, "run_times": ["melt and quench of 2 cells with the learned potential PET-MAD, 64 runs (167 atoms): 3,200 to 5,192 s each on 4 vCPUs (AMD EPYC, Intel Xeon).", "r²SCAN relaxation in our DFT code, 128 runs (167 atoms): 168 to 844 s each on 16 vCPUs (AMD EPYC, Intel Xeon).", "HSE06 single point in our DFT code, 4 runs (167 atoms): 476 to 1,114 s each on 16 vCPUs (AMD EPYC, Intel Xeon)."]}